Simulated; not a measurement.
{"material": "amorphous Sn₀.₈Hf₀.₂O₂ on 4H-SiC", "family": "amorphous insulators on GaN and silicon carbide", "design": {"channel": "4H-SiC", "host": "Sn", "guest": "Hf", "share": 0.2, "nitrogen": 0}, "what": "one periodic stack of amorphous Sn₀.₈Hf₀.₂O₂ and 4H-SiC(0001), with two interfaces", "formula": "Hf7Sn28C120H24O82Si120", "method": "Quenched from the melt with the learned potential PET-MAD, and partly relaxed in r²SCAN with the channel's inner planes held. The barriers use this stack's line-up, HSE06 edges for the channel, and dielectric-dependent PBE0 edges for the vibrating glass. The channel is two mirrored halves, whose backs are capped with hydrogen and face each other across a gap.", "check_against_measurements": {"summary": "Barriers for holes were compared with 18 photoemission values from three groups, mostly of simple oxides on GaN. A change of insulator within one group's values was 0.63 eV off, against 1.03 eV for predicting no change, but among the metal oxides alone it was hardly better than predicting no change. Barriers for electrons failed the same check (1.6 eV off, no better than no change), and oxynitrides, the interface's own dipole and the other properties are unchecked.", "properties": {"barrier for holes": {"bar": "missed, with an error in a change of 0.63 eV, where 0.5 was allowed and predicting no change gives 1.03", "least_change_taken_as_resolved": "0.65 eV"}}, "failed": {"barrier for electrons": "an error in a change of 1.63 eV, against a bar of 0.50 and 1.60 for predicting no change"}}, "known_limit": "Against 12 measured cases on GaN and SiC, ten of this method's conduction edges were within about 0.8 eV, as often high as low. MgO's was about 3 eV too low, and that of an oxide of Al and Ti 1.5 eV too high. So a change in the barrier for electrons between insulators was no better than predicting none.", "caveats": ["By our own rule, a cell is partly crystallised if its cations' strongest Bragg peak is over half a perfect crystal's. Glassy ones have 0.15 to 0.4 of it, and some lie between.", "The hybrid's gaps of these glasses can miss those of real films by about 2 eV either way. Silica's is 9.9 eV against a measured 8.9 (Afanas'ev and Stesmans, 2000), and MgO's barriers on GaN are 2.3 eV for holes and 0.1 for electrons, against a measured 1.2 and 2.8 (Supardan and colleagues, 2019)."], "quench_ps": 14.1, "partly_crystallised": false, "strongest_bragg_peak_of_the_cations": 0.279, "barriers_ev": {"electrons": -1.953, "holes": 2.422}, "r2scan_gap_at_one_k_point_ev": 0.277, "largest_force_left_ev_angstrom": 0.064, "structure_from_learned_potential": {"lattice_angstrom": [[9.228, 5.328, 0.0], [-9.228, 5.328, 0.0], [0.0, 0.0, 46.225]], "sites_fractional": [["Si", 0.998, 0.502, 0.5922], ["Si", 0.168, 0.8368, 0.5944], ["Si", 0.9945, 0.9985, 0.5946], ["Si", 0.1627, 0.3354, 0.5924], ["Si", 0.3329, 0.6706, 0.5912], ["Si", 0.3275, 0.1698, 0.5939], ["Si", 0.4977, 0.5023, 0.5908], ["Si", 0.6646, 0.8342, 0.5927], ["Si", 0.4953, 0.0027, 0.5933], ["Si", 0.6648, 0.3323, 0.5923], ["Si", 0.8308, 0.6682, 0.5924], ["Si", 0.8296, 0.1698, 0.5947], ["C", 0.1656, 0.6691, 0.5791], ["C", 0.3302, 0.0042, 0.5794], ["C", 0.1606, 0.1669, 0.5799], ["C", 0.3306, 0.5016, 0.5785], ["C", 0.4994, 0.8363, 0.5792], ["C", 0.4978, 0.3342, 0.5793], ["C", 0.665, 0.6687, 0.5782], ["C", 0.8306, 0.0022, 0.5803], ["C", 0.6641, 0.1669, 0.5793], ["C", 0.8309, 0.501, 0.579], ["C", 0.9993, 0.8346, 0.5802], ["C", 0.9965, 0.3341, 0.5792], ["Si", 0.1664, 0.6674, 0.5384], ["Si", 0.3326, 0.0009, 0.5389], ["Si", 0.1651, 0.1661, 0.5389], ["Si", 0.3327, 0.5002, 0.538], ["Si", 0.5001, 0.8341, 0.5384], ["Si", 0.4996, 0.3329, 0.5385], ["Si", 0.6666, 0.6672, 0.538], ["Si", 0.8331, 0.0007, 0.5391], ["Si", 0.6663, 0.1665, 0.5387], ["Si", 0.833, 0.5002, 0.5384], ["Si", 0.0003, 0.8338, 0.539], ["Si", 0.999, 0.3329, 0.5386], ["C", 0.1667, 0.5, 0.5249], ["C", 0.3333, 0.8333, 0.5249], ["C", 0.1667, 1.0, 0.5249], ["C", 0.3333, 0.3333, 0.5249], ["C", 0.5, 0.6667, 0.5249], ["C", 0.5, 0.1667, 0.5249], ["C", 0.6667, 0.5, 0.5249], ["C", 0.8333, 0.8333, 0.5249], ["C", 0.6667, 1.0, 0.5249], ["C", 0.8333, 0.3333, 0.5249], ["C", 0.0, 0.6667, 0.5249], ["C", 0.0, 0.1667, 0.5249], ["Si", 0.1667, 0.5, 0.4839], ["Si", 0.3333, 0.8333, 0.4839], ["Si", 0.1667, 1.0, 0.4839], ["Si", 0.3333, 0.3333, 0.4839], ["Si", 0.5, 0.6667, 0.4839], ["Si", 0.5, 0.1667, 0.4839], ["Si", 0.6667, 0.5, 0.4839], ["Si", 0.8333, 0.8333, 0.4839], ["Si", 0.6667, 1.0, 0.4839], ["Si", 0.8333, 0.3333, 0.4839], ["Si", 0.0, 0.6667, 0.4839], ["Si", 0.0, 0.1667, 0.4839], ["C", 0.1667, 0.6667, 0.4703], ["C", 0.3333, 0.0, 0.4703], ["C", 0.1667, 0.1667, 0.4703], ["C", 0.3333, 0.5, 0.4703], ["C", 0.5, 0.8333, 0.4703], ["C", 0.5, 0.3333, 0.4703], ["C", 0.6667, 0.6667, 0.4703], ["C", 0.8333, 0.0, 0.4703], ["C", 0.6667, 0.1667, 0.4703], ["C", 0.8333, 0.5, 0.4703], ["C", 0.0, 0.8333, 0.4703], ["C", 0.0, 0.3333, 0.4703], ["Si", 0.1667, 0.6667, 0.4294], ["Si", 0.3333, 0.0, 0.4294], ["Si", 0.1667, 0.1667, 0.4294], ["Si", 0.3333, 0.5, 0.4294], ["Si", 0.5, 0.8333, 0.4294], ["Si", 0.5, 0.3333, 0.4294], ["Si", 0.6667, 0.6667, 0.4294], ["Si", 0.8333, 0.0, 0.4294], ["Si", 0.6667, 0.1667, 0.4294], ["Si", 0.8333, 0.5, 0.4294], ["Si", 0.0, 0.8333, 0.4294], ["Si", 0.0, 0.3333, 0.4294], ["C", 1.0, 0.5, 0.4159], ["C", 0.1667, 0.8333, 0.4159], ["C", 0.0, 0.0, 0.4159], ["C", 0.1667, 0.3333, 0.4159], ["C", 0.3333, 0.6667, 0.4159], ["C", 0.3333, 0.1667, 0.4159], ["C", 0.5, 0.5, 0.4159], ["C", 0.6667, 0.8333, 0.4159], ["C", 0.5, 1.0, 0.4159], ["C", 0.6667, 0.3333, 0.4159], ["C", 0.8333, 0.6667, 0.4159], ["C", 0.8333, 0.1667, 0.4159], ["Si", 1.0, 0.5, 0.375], ["Si", 0.1667, 0.8333, 0.375], ["Si", 0.0, 0.0, 0.375], ["Si", 0.1667, 0.3333, 0.375], ["Si", 0.3333, 0.6667, 0.375], ["Si", 0.3333, 0.1667, 0.375], ["Si", 0.5, 0.5, 0.375], ["Si", 0.6667, 0.8333, 0.375], ["Si", 0.5, 1.0, 0.375], ["Si", 0.6667, 0.3333, 0.375], ["Si", 0.8333, 0.6667, 0.375], ["Si", 0.8333, 0.1667, 0.375], ["C", 0.1667, 0.6667, 0.3613], ["C", 0.3333, 0.0, 0.3613], ["C", 0.1667, 0.1667, 0.3613], ["C", 0.3333, 0.5, 0.3613], ["C", 0.5, 0.8333, 0.3613], ["C", 0.5, 0.3333, 0.3613], ["C", 0.6667, 0.6667, 0.3613], ["C", 0.8333, 0.0, 0.3613], ["C", 0.6667, 0.1667, 0.3613], ["C", 0.8333, 0.5, 0.3613], ["C", 0.0, 0.8333, 0.3613], ["C", 0.0, 0.3333, 0.3613], ["H", 0.1667, 0.6667, 0.3382], ["H", 0.3333, 0.0, 0.3382], ["H", 0.1667, 0.1667, 0.3382], ["H", 0.3333, 0.5, 0.3382], ["H", 0.5, 0.8333, 0.3382], ["H", 0.5, 0.3333, 0.3382], ["H", 0.6667, 0.6667, 0.3382], ["H", 0.8333, 0.0, 0.3382], ["H", 0.6667, 0.1667, 0.3382], ["H", 0.8333, 0.5, 0.3382], ["H", 0.0, 0.8333, 0.3382], ["H", 0.0, 0.3333, 0.3382], ["Si", 0.0009, 0.5056, 0.0006], ["Si", 0.1681, 0.8389, 0.9993], ["Si", 0.997, 0.0037, 0.9983], ["Si", 0.1673, 0.3354, 0.0009], ["Si", 0.3353, 0.6715, 0.0004], ["Si", 0.3319, 0.169, 0.0009], ["Si", 0.4983, 0.5015, 0.0], ["Si", 0.6641, 0.8306, 0.999], ["Si", 0.5063, 0.0053, 0.9967], ["Si", 0.6673, 0.3377, 0.9987], ["Si", 0.8342, 0.6688, 0.9992], ["Si", 0.8365, 0.172, 0.9991], ["C", 0.1676, 0.672, 0.0137], ["C", 0.3366, 0.0026, 0.0124], ["C", 0.1644, 0.168, 0.014], ["C", 0.333, 0.5028, 0.0142], ["C", 0.5014, 0.8379, 0.013], ["C", 0.4997, 0.3354, 0.0135], ["C", 0.6673, 0.6662, 0.0135], ["C", 0.8307, 0.001, 0.0129], ["C", 0.6686, 0.171, 0.0125], ["C", 0.834, 0.5028, 0.0135], ["C", 0.0005, 0.8375, 0.0127], ["C", 0.0023, 0.3388, 0.0138], ["Si", 0.1668, 0.6679, 0.0544], ["Si", 0.3343, 0.0001, 0.0538], ["Si", 0.1659, 0.1666, 0.0545], ["Si", 0.3334, 0.5004, 0.0546], ["Si", 0.5006, 0.8348, 0.0538], ["Si", 0.5002, 0.3338, 0.0542], ["Si", 0.6669, 0.6666, 0.0541], ["Si", 0.8326, 0.9999, 0.0537], ["Si", 0.6667, 0.167, 0.0535], ["Si", 0.8332, 0.5003, 0.0542], ["Si", 1.0, 0.8342, 0.0538], ["Si", 0.0002, 0.3343, 0.0544], ["C", 0.1667, 0.5, 0.068], ["C", 0.3333, 0.8333, 0.068], ["C", 0.1667, 1.0, 0.068], ["C", 0.3333, 0.3333, 0.068], ["C", 0.5, 0.6667, 0.068], ["C", 0.5, 0.1667, 0.068], ["C", 0.6667, 0.5, 0.068], ["C", 0.8333, 0.8333, 0.068], ["C", 0.6667, 1.0, 0.068], ["C", 0.8333, 0.3333, 0.068], ["C", 0.0, 0.6667, 0.068], ["C", 0.0, 0.1667, 0.068], ["Si", 0.1667, 0.5, 0.1089], ["Si", 0.3333, 0.8333, 0.1089], ["Si", 0.1667, 1.0, 0.1089], ["Si", 0.3333, 0.3333, 0.1089], ["Si", 0.5, 0.6667, 0.1089], ["Si", 0.5, 0.1667, 0.1089], ["Si", 0.6667, 0.5, 0.1089], ["Si", 0.8333, 0.8333, 0.1089], ["Si", 0.6667, 1.0, 0.1089], ["Si", 0.8333, 0.3333, 0.1089], ["Si", 0.0, 0.6667, 0.1089], ["Si", 0.0, 0.1667, 0.1089], ["C", 0.1667, 0.6667, 0.1226], ["C", 0.3333, 0.0, 0.1226], ["C", 0.1667, 0.1667, 0.1226], ["C", 0.3333, 0.5, 0.1226], ["C", 0.5, 0.8333, 0.1226], ["C", 0.5, 0.3333, 0.1226], ["C", 0.6667, 0.6667, 0.1226], ["C", 0.8333, 0.0, 0.1226], ["C", 0.6667, 0.1667, 0.1226], ["C", 0.8333, 0.5, 0.1226], ["C", 0.0, 0.8333, 0.1226], ["C", 0.0, 0.3333, 0.1226], ["Si", 0.1667, 0.6667, 0.1634], ["Si", 0.3333, 0.0, 0.1634], ["Si", 0.1667, 0.1667, 0.1634], ["Si", 0.3333, 0.5, 0.1634], ["Si", 0.5, 0.8333, 0.1634], ["Si", 0.5, 0.3333, 0.1634], ["Si", 0.6667, 0.6667, 0.1634], ["Si", 0.8333, 0.0, 0.1634], ["Si", 0.6667, 0.1667, 0.1634], ["Si", 0.8333, 0.5, 0.1634], ["Si", 0.0, 0.8333, 0.1634], ["Si", 0.0, 0.3333, 0.1634], ["C", 1.0, 0.5, 0.1769], ["C", 0.1667, 0.8333, 0.1769], ["C", 0.0, 0.0, 0.1769], ["C", 0.1667, 0.3333, 0.1769], ["C", 0.3333, 0.6667, 0.1769], ["C", 0.3333, 0.1667, 0.1769], ["C", 0.5, 0.5, 0.1769], ["C", 0.6667, 0.8333, 0.1769], ["C", 0.5, 1.0, 0.1769], ["C", 0.6667, 0.3333, 0.1769], ["C", 0.8333, 0.6667, 0.1769], ["C", 0.8333, 0.1667, 0.1769], ["Si", 1.0, 0.5, 0.2179], ["Si", 0.1667, 0.8333, 0.2179], ["Si", 0.0, 0.0, 0.2179], ["Si", 0.1667, 0.3333, 0.2179], ["Si", 0.3333, 0.6667, 0.2179], ["Si", 0.3333, 0.1667, 0.2179], ["Si", 0.5, 0.5, 0.2179], ["Si", 0.6667, 0.8333, 0.2179], ["Si", 0.5, 1.0, 0.2179], ["Si", 0.6667, 0.3333, 0.2179], ["Si", 0.8333, 0.6667, 0.2179], ["Si", 0.8333, 0.1667, 0.2179], ["C", 0.1667, 0.6667, 0.2315], ["C", 0.3333, 0.0, 0.2315], ["C", 0.1667, 0.1667, 0.2315], ["C", 0.3333, 0.5, 0.2315], ["C", 0.5, 0.8333, 0.2315], ["C", 0.5, 0.3333, 0.2315], ["C", 0.6667, 0.6667, 0.2315], ["C", 0.8333, 0.0, 0.2315], ["C", 0.6667, 0.1667, 0.2315], ["C", 0.8333, 0.5, 0.2315], ["C", 0.0, 0.8333, 0.2315], ["C", 0.0, 0.3333, 0.2315], ["H", 0.1667, 0.6667, 0.2547], ["H", 0.3333, 0.0, 0.2547], ["H", 0.1667, 0.1667, 0.2547], ["H", 0.3333, 0.5, 0.2547], ["H", 0.5, 0.8333, 0.2547], ["H", 0.5, 0.3333, 0.2547], ["H", 0.6667, 0.6667, 0.2547], ["H", 0.8333, 0.0, 0.2547], ["H", 0.6667, 0.1667, 0.2547], ["H", 0.8333, 0.5, 0.2547], ["H", 0.0, 0.8333, 0.2547], ["H", 0.0, 0.3333, 0.2547], ["O", 0.8245, 0.1838, 0.6295], ["Sn", 0.8299, 0.1065, 0.7798], ["O", 0.7292, 0.6954, 0.7328], ["O", 0.3371, 0.6753, 0.6274], ["O", 0.4374, 0.2059, 0.9182], ["O", 0.1677, 0.3359, 0.9648], ["O", 0.6712, 0.336, 0.628], ["Sn", 0.3549, 0.3371, 0.9332], ["O", 0.1232, 0.1926, 0.6863], ["Sn", 0.6528, 0.4902, 0.6502], ["O", 0.7699, 0.9467, 0.685], ["O", 0.8378, 0.6662, 0.9637], ["Sn", 0.1787, 0.509, 0.9421], ["O", 0.181, 0.4663, 0.7299], ["O", 0.3329, 0.6691, 0.9653], ["O", 0.6193, 0.7403, 0.7949], ["O", 0.8206, 0.5656, 0.7778], ["Sn", 0.9918, 0.681, 0.9377], ["O", 0.6806, 0.9792, 0.7515], ["Sn", 0.9043, 0.8833, 0.8858], ["O", 0.3197, 0.1821, 0.6287], ["O", 0.2226, 0.9291, 0.7565], ["O", 0.1692, 0.1593, 0.9196], ["Hf", 0.569, 0.6764, 0.9299], ["O", 0.0309, 0.3487, 0.9156], ["Sn", 0.6519, 0.3639, 0.9222], ["O", 0.0486, 0.8594, 0.9131], ["O", 0.6686, 0.4014, 0.7253], ["O", 0.6646, 0.8251, 0.6284], ["O", 0.5559, 0.4784, 0.9144], ["O", 0.4769, 0.3498, 0.6754], ["Hf", 0.2491, 0.0198, 0.9307], ["O", 0.3277, 0.5093, 0.6712], ["O", 0.6098, 0.0175, 0.8697], ["O", 0.7551, 0.9941, 0.9231], ["O", 0.551, 0.1242, 0.7363], ["O", 0.4877, 0.7867, 0.907], ["O", 0.6004, 0.1409, 0.6809], ["O", 0.7969, 0.4736, 0.6755], ["O", 0.848, 0.2967, 0.7696], ["O", 0.1202, 0.6037, 0.8612], ["Sn", 0.4741, 0.2101, 0.706], ["Hf", 0.34, 0.9085, 0.6603], ["O", 0.8606, 0.1897, 0.9648], ["O", 0.7163, 0.2328, 0.908], ["O", 0.0123, 0.6494, 0.7315], ["Sn", 0.0391, 0.278, 0.713], ["O", 0.3587, 0.938, 0.9097], ["Hf", 0.6475, 0.9975, 0.7081], ["O", 0.9415, 0.089, 0.8842], ["O", 0.4859, 0.4979, 0.9648], ["O", 0.518, 0.0126, 0.9615], ["O", 0.9985, 0.5014, 0.6274], ["O", 0.3208, 0.1669, 0.966], ["Sn", 0.22, 0.7164, 0.8228], ["Sn", 0.6801, 0.3235, 0.7644], ["O", 0.985, 0.9916, 0.6298], ["O", 0.753, 0.8515, 0.8509], ["Sn", 0.6673, 0.621, 0.7715], ["Sn", 0.4402, 0.2965, 0.8138], ["O", 0.0638, 0.9457, 0.8582], ["Sn", 0.5635, 0.6901, 0.8363], ["O", 0.4847, 0.9994, 0.6277], ["O", 0.0765, 0.7934, 0.814], ["O", 0.3159, 0.0369, 0.6857], ["O", 0.0164, 0.1556, 0.7496], ["O", 0.1644, 0.845, 0.9631], ["O", 0.1687, 0.3515, 0.628], ["Hf", 0.958, 0.1372, 0.9334], ["O", 0.1631, 0.65, 0.7805], ["Sn", 0.505, 0.04, 0.8356], ["O", 0.2023, 0.6973, 0.6807], ["Sn", 0.2053, 0.6568, 0.7244], ["O", 0.0123, 0.5224, 0.9645], ["O", 0.2324, 0.1496, 0.7989], ["O", 0.8168, 0.6658, 0.6276], ["O", 0.3383, 0.5091, 0.9186], ["O", 0.5044, 0.4845, 0.8336], ["O", 0.8267, 0.1998, 0.7058], ["Sn", 0.8543, 0.8576, 0.6603], ["O", 0.6711, 0.3502, 0.9642], ["O", 0.8596, 0.5242, 0.9078], ["O", 0.5177, 0.1639, 0.7905], ["O", 0.984, 0.9067, 0.7752], ["O", 0.8894, 0.3032, 0.8521], ["Sn", 0.031, 0.7324, 0.7727], ["O", 0.4956, 0.5054, 0.6266], ["Sn", 0.1674, 0.0902, 0.7557], ["Sn", 0.9593, 0.4314, 0.8854], ["O", 0.1838, 0.8388, 0.6291], ["O", 0.3828, 0.6862, 0.8463], ["O", 0.1438, 0.6418, 0.9156], ["O", 0.0108, 0.3869, 0.6781], ["O", 0.4873, 0.8478, 0.6777], ["Sn", 0.828, 0.6119, 0.7095], ["O", 0.6601, 0.6575, 0.6729], ["O", 0.744, 0.7336, 0.9064], ["O", 0.6466, 0.801, 0.9648], ["O", 0.6937, 0.0678, 0.8154], ["O", 0.5376, 0.4065, 0.777], ["Sn", 0.3091, 0.7573, 0.8859], ["O", 0.9419, 0.0887, 0.8143], ["O", 0.3322, 0.2274, 0.7328], ["O", 0.472, 0.2005, 0.8464], ["O", 0.4099, 0.8826, 0.803], ["O", 0.309, 0.8826, 0.8526], ["Hf", 0.7981, 0.2818, 0.6643], ["Sn", 0.0489, 0.9737, 0.8178], ["Sn", 0.1611, 0.5306, 0.6533], ["O", 0.9515, 0.7875, 0.6858], ["Sn", 0.2792, 0.2957, 0.6584], ["O", 0.995, 0.0154, 0.9635], ["Sn", 0.5052, 0.6948, 0.6573], ["Sn", 0.8121, 0.0882, 0.8523], ["O", 0.3991, 0.824, 0.7329], ["Sn", 0.427, 0.9659, 0.7645], ["Hf", 0.5874, 0.0194, 0.9193]]}, "structure_after_r2scan": {"lattice_angstrom": [[9.228, 5.328, 0.0], [-9.228, 5.328, 0.0], [0.0, 0.0, 46.225]], "sites_fractional": [["Si", 0.9987, 0.499, 0.5923], ["Si", 0.1687, 0.834, 0.5942], ["Si", 0.9964, 0.9963, 0.5948], ["Si", 0.1644, 0.3323, 0.592], ["Si", 0.3345, 0.6685, 0.5909], ["Si", 0.3298, 0.1669, 0.5937], ["Si", 0.4992, 0.4996, 0.5908], ["Si", 0.6664, 0.8323, 0.5927], ["Si", 0.4974, 0.0002, 0.593], ["Si", 0.6665, 0.3298, 0.5922], ["Si", 0.8326, 0.6663, 0.5924], ["Si", 0.8313, 0.1667, 0.5942], ["C", 0.1663, 0.6664, 0.5793], ["C", 0.3318, 0.0016, 0.5795], ["C", 0.1627, 0.1646, 0.5801], ["C", 0.3323, 0.4996, 0.5788], ["C", 0.5009, 0.8342, 0.5792], ["C", 0.4994, 0.3321, 0.5795], ["C", 0.6662, 0.6665, 0.5786], ["C", 0.8324, 1.0, 0.5805], ["C", 0.6658, 0.1648, 0.5793], ["C", 0.8323, 0.4992, 0.5793], ["C", 0.0003, 0.8326, 0.5803], ["C", 0.9982, 0.332, 0.5793], ["Si", 0.1665, 0.6668, 0.5384], ["Si", 0.3328, 0.0005, 0.5388], ["Si", 0.1653, 0.1655, 0.5388], ["Si", 0.333, 0.4999, 0.5379], ["Si", 0.5005, 0.8337, 0.5383], ["Si", 0.4999, 0.3326, 0.5384], ["Si", 0.6667, 0.6668, 0.538], ["Si", 0.8333, 0.0002, 0.539], ["Si", 0.6665, 0.1662, 0.5385], ["Si", 0.8333, 0.4999, 0.5383], ["Si", 0.0004, 0.8335, 0.5389], ["Si", 0.9994, 0.3325, 0.5384], ["C", 0.1667, 0.5, 0.5249], ["C", 0.3333, 0.8333, 0.5249], ["C", 0.1667, 1.0, 0.5249], ["C", 0.3333, 0.3333, 0.5249], ["C", 0.5, 0.6667, 0.5249], ["C", 0.5, 0.1667, 0.5249], ["C", 0.6667, 0.5, 0.5249], ["C", 0.8333, 0.8333, 0.5249], ["C", 0.6667, 1.0, 0.5249], ["C", 0.8333, 0.3333, 0.5249], ["C", 0.0, 0.6667, 0.5249], ["C", 0.0, 0.1667, 0.5249], ["Si", 0.1667, 0.5, 0.4839], ["Si", 0.3333, 0.8333, 0.4839], ["Si", 0.1667, 1.0, 0.4839], ["Si", 0.3333, 0.3333, 0.4839], ["Si", 0.5, 0.6667, 0.4839], ["Si", 0.5, 0.1667, 0.4839], ["Si", 0.6667, 0.5, 0.4839], ["Si", 0.8333, 0.8333, 0.4839], ["Si", 0.6667, 1.0, 0.4839], ["Si", 0.8333, 0.3333, 0.4839], ["Si", 0.0, 0.6667, 0.4839], ["Si", 0.0, 0.1667, 0.4839], ["C", 0.1667, 0.6667, 0.4703], ["C", 0.3333, 0.0, 0.4703], ["C", 0.1667, 0.1667, 0.4703], ["C", 0.3333, 0.5, 0.4703], ["C", 0.5, 0.8333, 0.4703], ["C", 0.5, 0.3333, 0.4703], ["C", 0.6667, 0.6667, 0.4703], ["C", 0.8333, 0.0, 0.4703], ["C", 0.6667, 0.1667, 0.4703], ["C", 0.8333, 0.5, 0.4703], ["C", 0.0, 0.8333, 0.4703], ["C", 0.0, 0.3333, 0.4703], ["Si", 0.1667, 0.6667, 0.4294], ["Si", 0.3333, 0.0, 0.4294], ["Si", 0.1667, 0.1667, 0.4294], ["Si", 0.3333, 0.5, 0.4294], ["Si", 0.5, 0.8333, 0.4294], ["Si", 0.5, 0.3333, 0.4294], ["Si", 0.6667, 0.6667, 0.4294], ["Si", 0.8333, 0.0, 0.4294], ["Si", 0.6667, 0.1667, 0.4294], ["Si", 0.8333, 0.5, 0.4294], ["Si", 0.0, 0.8333, 0.4294], ["Si", 0.0, 0.3333, 0.4294], ["C", 1.0, 0.5, 0.4159], ["C", 0.1667, 0.8333, 0.4159], ["C", 0.0, 0.0, 0.4159], ["C", 0.1667, 0.3333, 0.4159], ["C", 0.3333, 0.6667, 0.4159], ["C", 0.3333, 0.1667, 0.4159], ["C", 0.5, 0.5, 0.4159], ["C", 0.6667, 0.8333, 0.4159], ["C", 0.5, 1.0, 0.4159], ["C", 0.6667, 0.3333, 0.4159], ["C", 0.8333, 0.6667, 0.4159], ["C", 0.8333, 0.1667, 0.4159], ["Si", 1.0, 0.5, 0.375], ["Si", 0.1667, 0.8333, 0.375], ["Si", 0.0, 0.0, 0.375], ["Si", 0.1667, 0.3333, 0.375], ["Si", 0.3333, 0.6667, 0.375], ["Si", 0.3333, 0.1667, 0.375], ["Si", 0.5, 0.5, 0.375], ["Si", 0.6667, 0.8333, 0.375], ["Si", 0.5, 1.0, 0.375], ["Si", 0.6667, 0.3333, 0.375], ["Si", 0.8333, 0.6667, 0.375], ["Si", 0.8333, 0.1667, 0.375], ["C", 0.1667, 0.6667, 0.3613], ["C", 0.3333, 0.0, 0.3613], ["C", 0.1667, 0.1667, 0.3613], ["C", 0.3333, 0.5, 0.3613], ["C", 0.5, 0.8333, 0.3613], ["C", 0.5, 0.3333, 0.3613], ["C", 0.6667, 0.6667, 0.3613], ["C", 0.8333, 0.0, 0.3613], ["C", 0.6667, 0.1667, 0.3613], ["C", 0.8333, 0.5, 0.3613], ["C", 0.0, 0.8333, 0.3613], ["C", 0.0, 0.3333, 0.3613], ["H", 0.1667, 0.6667, 0.3382], ["H", 0.3333, 0.0, 0.3382], ["H", 0.1667, 0.1667, 0.3382], ["H", 0.3333, 0.5, 0.3382], ["H", 0.5, 0.8333, 0.3382], ["H", 0.5, 0.3333, 0.3382], ["H", 0.6667, 0.6667, 0.3382], ["H", 0.8333, 0.0, 0.3382], ["H", 0.6667, 0.1667, 0.3382], ["H", 0.8333, 0.5, 0.3382], ["H", 0.0, 0.8333, 0.3382], ["H", 0.0, 0.3333, 0.3382], ["Si", 0.0006, 0.5018, 0.0013], ["Si", 0.1682, 0.8358, 0.0001], ["Si", 0.997, 0.9996, 0.9992], ["Si", 0.1674, 0.3316, 0.0016], ["Si", 0.3348, 0.6678, 0.0008], ["Si", 0.3321, 0.1661, 0.0014], ["Si", 0.4984, 0.4984, 0.0006], ["Si", 0.6638, 0.8277, 0.9994], ["Si", 0.5061, 0.0024, 0.9972], ["Si", 0.6678, 0.3347, 0.9991], ["Si", 0.8341, 0.6655, 0.9997], ["Si", 0.8366, 0.1685, 0.9995], ["C", 0.1676, 0.6691, 0.0138], ["C", 0.3369, 0.0003, 0.0125], ["C", 0.1647, 0.1648, 0.0142], ["C", 0.3332, 0.4998, 0.0143], ["C", 0.5011, 0.835, 0.0129], ["C", 0.5001, 0.3327, 0.0135], ["C", 0.6672, 0.6639, 0.0135], ["C", 0.8306, 0.9979, 0.013], ["C", 0.6688, 0.1682, 0.0124], ["C", 0.8338, 0.4999, 0.0137], ["C", 0.0004, 0.8341, 0.013], ["C", 0.0022, 0.3355, 0.0139], ["Si", 0.1668, 0.6674, 0.0545], ["Si", 0.3344, 0.9996, 0.054], ["Si", 0.1658, 0.1661, 0.0547], ["Si", 0.3333, 0.4999, 0.0547], ["Si", 0.5005, 0.8343, 0.0539], ["Si", 0.5003, 0.3333, 0.0544], ["Si", 0.6669, 0.6661, 0.0543], ["Si", 0.8324, 0.9992, 0.0539], ["Si", 0.6667, 0.1665, 0.0537], ["Si", 0.8332, 0.4998, 0.0544], ["Si", 0.9998, 0.8335, 0.0541], ["Si", 0.0002, 0.3338, 0.0546], ["C", 0.1667, 0.5, 0.068], ["C", 0.3333, 0.8333, 0.068], ["C", 0.1667, 1.0, 0.068], ["C", 0.3333, 0.3333, 0.068], ["C", 0.5, 0.6667, 0.068], ["C", 0.5, 0.1667, 0.068], ["C", 0.6667, 0.5, 0.068], ["C", 0.8333, 0.8333, 0.068], ["C", 0.6667, 1.0, 0.068], ["C", 0.8333, 0.3333, 0.068], ["C", 0.0, 0.6667, 0.068], ["C", 0.0, 0.1667, 0.068], ["Si", 0.1667, 0.5, 0.1089], ["Si", 0.3333, 0.8333, 0.1089], ["Si", 0.1667, 1.0, 0.1089], ["Si", 0.3333, 0.3333, 0.1089], ["Si", 0.5, 0.6667, 0.1089], ["Si", 0.5, 0.1667, 0.1089], ["Si", 0.6667, 0.5, 0.1089], ["Si", 0.8333, 0.8333, 0.1089], ["Si", 0.6667, 1.0, 0.1089], ["Si", 0.8333, 0.3333, 0.1089], ["Si", 0.0, 0.6667, 0.1089], ["Si", 0.0, 0.1667, 0.1089], ["C", 0.1667, 0.6667, 0.1226], ["C", 0.3333, 0.0, 0.1226], ["C", 0.1667, 0.1667, 0.1226], ["C", 0.3333, 0.5, 0.1226], ["C", 0.5, 0.8333, 0.1226], ["C", 0.5, 0.3333, 0.1226], ["C", 0.6667, 0.6667, 0.1226], ["C", 0.8333, 0.0, 0.1226], ["C", 0.6667, 0.1667, 0.1226], ["C", 0.8333, 0.5, 0.1226], ["C", 0.0, 0.8333, 0.1226], ["C", 0.0, 0.3333, 0.1226], ["Si", 0.1667, 0.6667, 0.1634], ["Si", 0.3333, 0.0, 0.1634], ["Si", 0.1667, 0.1667, 0.1634], ["Si", 0.3333, 0.5, 0.1634], ["Si", 0.5, 0.8333, 0.1634], ["Si", 0.5, 0.3333, 0.1634], ["Si", 0.6667, 0.6667, 0.1634], ["Si", 0.8333, 0.0, 0.1634], ["Si", 0.6667, 0.1667, 0.1634], ["Si", 0.8333, 0.5, 0.1634], ["Si", 0.0, 0.8333, 0.1634], ["Si", 0.0, 0.3333, 0.1634], ["C", 1.0, 0.5, 0.1769], ["C", 0.1667, 0.8333, 0.1769], ["C", 0.0, 0.0, 0.1769], ["C", 0.1667, 0.3333, 0.1769], ["C", 0.3333, 0.6667, 0.1769], ["C", 0.3333, 0.1667, 0.1769], ["C", 0.5, 0.5, 0.1769], ["C", 0.6667, 0.8333, 0.1769], ["C", 0.5, 1.0, 0.1769], ["C", 0.6667, 0.3333, 0.1769], ["C", 0.8333, 0.6667, 0.1769], ["C", 0.8333, 0.1667, 0.1769], ["Si", 1.0, 0.5, 0.2179], ["Si", 0.1667, 0.8333, 0.2179], ["Si", 0.0, 0.0, 0.2179], ["Si", 0.1667, 0.3333, 0.2179], ["Si", 0.3333, 0.6667, 0.2179], ["Si", 0.3333, 0.1667, 0.2179], ["Si", 0.5, 0.5, 0.2179], ["Si", 0.6667, 0.8333, 0.2179], ["Si", 0.5, 1.0, 0.2179], ["Si", 0.6667, 0.3333, 0.2179], ["Si", 0.8333, 0.6667, 0.2179], ["Si", 0.8333, 0.1667, 0.2179], ["C", 0.1667, 0.6667, 0.2315], ["C", 0.3333, 0.0, 0.2315], ["C", 0.1667, 0.1667, 0.2315], ["C", 0.3333, 0.5, 0.2315], ["C", 0.5, 0.8333, 0.2315], ["C", 0.5, 0.3333, 0.2315], ["C", 0.6667, 0.6667, 0.2315], ["C", 0.8333, 0.0, 0.2315], ["C", 0.6667, 0.1667, 0.2315], ["C", 0.8333, 0.5, 0.2315], ["C", 0.0, 0.8333, 0.2315], ["C", 0.0, 0.3333, 0.2315], ["H", 0.1667, 0.6667, 0.2547], ["H", 0.3333, 0.0, 0.2547], ["H", 0.1667, 0.1667, 0.2547], ["H", 0.3333, 0.5, 0.2547], ["H", 0.5, 0.8333, 0.2547], ["H", 0.5, 0.3333, 0.2547], ["H", 0.6667, 0.6667, 0.2547], ["H", 0.8333, 0.0, 0.2547], ["H", 0.6667, 0.1667, 0.2547], ["H", 0.8333, 0.5, 0.2547], ["H", 0.0, 0.8333, 0.2547], ["H", 0.0, 0.3333, 0.2547], ["O", 0.8287, 0.1773, 0.6295], ["Sn", 0.8375, 0.084, 0.7797], ["O", 0.7451, 0.6807, 0.7338], ["O", 0.3399, 0.6713, 0.6276], ["O", 0.4413, 0.1981, 0.9188], ["O", 0.1681, 0.328, 0.9651], ["O", 0.674, 0.3311, 0.6282], ["Sn", 0.3557, 0.3298, 0.9341], ["O", 0.1386, 0.185, 0.6867], ["Sn", 0.6572, 0.484, 0.6504], ["O", 0.7817, 0.9369, 0.686], ["O", 0.8372, 0.6606, 0.9641], ["Sn", 0.1777, 0.4998, 0.943], ["O", 0.181, 0.4484, 0.7307], ["O", 0.3319, 0.6614, 0.9656], ["O", 0.6388, 0.7223, 0.7952], ["O", 0.8366, 0.5461, 0.7784], ["Sn", 0.9924, 0.6732, 0.9389], ["O", 0.6736, 0.9633, 0.7525], ["Sn", 0.9066, 0.8675, 0.8862], ["O", 0.3243, 0.1757, 0.6289], ["O", 0.2392, 0.9063, 0.7573], ["O", 0.1727, 0.1527, 0.9198], ["Hf", 0.5692, 0.668, 0.9312], ["O", 0.031, 0.3388, 0.9163], ["Sn", 0.653, 0.3587, 0.9227], ["O", 0.0506, 0.8509, 0.914], ["O", 0.6834, 0.3872, 0.7251], ["O", 0.6676, 0.8211, 0.6287], ["O", 0.5545, 0.4698, 0.9142], ["O", 0.4835, 0.3414, 0.676], ["Hf", 0.2521, 0.0135, 0.9316], ["O", 0.3318, 0.5024, 0.6716], ["O", 0.6178, 0.0066, 0.8697], ["O", 0.7586, 0.993, 0.9224], ["O", 0.5563, 0.1066, 0.7351], ["O", 0.4894, 0.7804, 0.9082], ["O", 0.6128, 0.1354, 0.6805], ["O", 0.8039, 0.4679, 0.6752], ["O", 0.8588, 0.2752, 0.7697], ["O", 0.1225, 0.5828, 0.8632], ["Sn", 0.4822, 0.1978, 0.7054], ["Hf", 0.3417, 0.8965, 0.6586], ["O", 0.8605, 0.1816, 0.965], ["O", 0.7207, 0.231, 0.9069], ["O", 0.0266, 0.6351, 0.7315], ["Sn", 0.0448, 0.2604, 0.7129], ["O", 0.3599, 0.9309, 0.9097], ["Hf", 0.6545, 0.9879, 0.7069], ["O", 0.9484, 0.0731, 0.8836], ["O", 0.4871, 0.4928, 0.965], ["O", 0.5177, 0.0094, 0.9616], ["O", 0.9979, 0.4937, 0.6278], ["O", 0.3219, 0.1639, 0.9662], ["Sn", 0.2273, 0.6892, 0.8249], ["Sn", 0.6931, 0.3036, 0.7633], ["O", 0.9894, 0.9883, 0.6302], ["O", 0.7529, 0.8288, 0.8515], ["Sn", 0.6836, 0.6013, 0.7719], ["Sn", 0.4498, 0.2739, 0.8125], ["O", 0.0617, 0.9188, 0.8578], ["Sn", 0.5687, 0.6662, 0.8359], ["O", 0.4884, 0.9948, 0.6277], ["O", 0.0906, 0.7773, 0.8146], ["O", 0.3249, 0.0206, 0.6865], ["O", 0.0224, 0.1315, 0.7488], ["O", 0.1654, 0.8408, 0.9636], ["O", 0.1717, 0.3454, 0.6281], ["Hf", 0.96, 0.1282, 0.9347], ["O", 0.1629, 0.6114, 0.7848], ["Sn", 0.5114, 0.0172, 0.8351], ["O", 0.2045, 0.6839, 0.6789], ["Sn", 0.2151, 0.6385, 0.7208], ["O", 0.0111, 0.5149, 0.9649], ["O", 0.2412, 0.1293, 0.7981], ["O", 0.82, 0.6626, 0.6282], ["O", 0.3373, 0.5008, 0.9193], ["O", 0.516, 0.4616, 0.8326], ["O", 0.8346, 0.1895, 0.7061], ["Sn", 0.8586, 0.8457, 0.6593], ["O", 0.6735, 0.3445, 0.9643], ["O", 0.8616, 0.5169, 0.9081], ["O", 0.5342, 0.1466, 0.7899], ["O", 0.9973, 0.8833, 0.7745], ["O", 0.8927, 0.2851, 0.8524], ["Sn", 0.05, 0.7092, 0.7737], ["O", 0.4976, 0.5002, 0.6272], ["Sn", 0.1749, 0.0625, 0.7549], ["Sn", 0.9465, 0.4076, 0.8864], ["O", 0.1827, 0.8337, 0.6291], ["O", 0.3862, 0.6566, 0.8455], ["O", 0.1453, 0.6364, 0.9175], ["O", 0.0191, 0.3773, 0.6782], ["O", 0.4929, 0.8388, 0.6772], ["Sn", 0.8429, 0.6026, 0.7094], ["O", 0.6624, 0.6496, 0.6734], ["O", 0.747, 0.7265, 0.9083], ["O", 0.6465, 0.7988, 0.9648], ["O", 0.7028, 0.0474, 0.8154], ["O", 0.5529, 0.3874, 0.7765], ["Sn", 0.3064, 0.7443, 0.8885], ["O", 0.9494, 0.0651, 0.8137], ["O", 0.3423, 0.2074, 0.734], ["O", 0.4712, 0.1733, 0.8453], ["O", 0.415, 0.8616, 0.803], ["O", 0.3183, 0.8599, 0.8531], ["Hf", 0.808, 0.2782, 0.6635], ["Sn", 0.0594, 0.9534, 0.8175], ["Sn", 0.1635, 0.5171, 0.6515], ["O", 0.9577, 0.7809, 0.6862], ["Sn", 0.2883, 0.2922, 0.6578], ["O", 0.9952, 0.0074, 0.9641], ["Sn", 0.5083, 0.6851, 0.6561], ["Sn", 0.818, 0.0706, 0.8525], ["O", 0.4055, 0.7939, 0.7332], ["Sn", 0.4484, 0.9446, 0.764], ["Hf", 0.5892, 0.0147, 0.9199]]}, "definitions": "The barrier for holes is the channel's valence edge less the insulator's, and that for electrons is the insulator's conduction edge less the channel's. By our own rule, the glass's valence edge passes over one filled level for every 20 anions, which in oxides usually puts it 0.2 to 0.7 eV under the highest, and with nitrogen can put it further. Its conduction edge passes over up to as many empty levels that are spread over fewer than ten atoms.", "run_times": ["r²SCAN and HSE06 on the channel's crystal (8 atoms): 8 s on 16 vCPUs (Intel Xeon).", "melt, quench and vibrations of the glass with PET-MAD, 6 runs (105 atoms): 2,421 to 2,535 s each on 4 vCPUs (AMD EPYC).", "r²SCAN relaxation of the glass in the DFT code, 6 runs (105 atoms): 154 to 639 s each on 16 vCPUs (AMD EPYC, Intel Xeon).", "levels of the glass in the DFT code, once with HSE06 and twice with dielectric-dependent PBE0, 6 runs (105 atoms): 308 to 719 s each on 16 vCPUs (AMD EPYC, Intel Xeon).", "melt and quench of the insulator on the channel with PET-MAD, 10 runs (285 atoms): 1,310 to 2,521 s each on 16 vCPUs (AMD EPYC).", "r²SCAN relaxation of the stack in the DFT code, 10 runs (381 atoms): 249 to 688 s each on 16 vCPUs (AMD EPYC, Intel Xeon)."]}